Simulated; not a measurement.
{"formula": "Ba2TiGe2O8", "space_group": "P4bm", "property": "the electronic and static permittivities, Born charges and optical vibrations at Γ", "method": {"name": "the dielectric response, starting from the crystal as relaxed in RPBE", "program": "our DFT code", "run_in": "RPBE", "as_run": ["Our DFT code calculated the response to a field and the vibrations at Γ by perturbation theory in RPBE, for the relaxed crystal."], "by_quantity": ["birefringence: RPBE, of the electrons alone, at long wavelengths; in size", "refractive index: RPBE, of the electrons alone, at long wavelengths"], "in_general": "Perturbation theory gives the electronic permittivity and, except in most magnets, the Born charges. Where it can't take the ground state's functional, another stands in. Harmonic vibrations give the ions' part. Against measurements, r²SCAN's electronic permittivity was typically 5% off (HSE06's 2%), at worst 31% high or 66% low, and the top frequency 3%. Across 120 crystals, r²SCAN's static permittivity was typically 4% off below 20, and 21% above. Our DFT code gives the electrons' response and force constants. A repeat uses VASP. Our own scripts take slopes where runs give only forces or Berry phases, impose symmetry and sum rules, find the modes, and apply Gonze and Lee's formulas."}, "notes": ["Our DFT code calculated the response to a field and the vibrations at Γ by perturbation theory in RPBE, for the relaxed crystal."], "caution": "Some of these results are doubtful; see the notes after them.", "values": {"electronic_permittivity": 3.38, "static_permittivity": null, "refractive_index": 1.838, "birefringence": 0.049, "lowest_optical_vibration_at_Γ_in_cm⁻¹": 17, "highest_vibration_at_Γ_without_the_longitudinal_shift_in_cm⁻¹": 877, "highest_vibration_at_Γ_with_the_longitudinal_shift_in_cm⁻¹": 908}, "structure": {"cell": {"a": 8.928, "c": 5.579}, "sites": [["Ba", "4c", 0.1729, 0.6729, 0], ["Ti", "2a", 0, 0, 0.4328], ["Ge", "4c", 0.3673, 0.8673, 0.4713], ["O", "2a", 0, 0, 0.7357], ["O", "2b", 0.5, 0, 0.3361], ["O", "4c", 0.3701, 0.8701, 0.7833], ["O", "8d", 0.0816, 0.1985, 0.3213]], "relaxed_in": "RPBE", "starting_structure": "a measured one from the Crystallography Open Database"}, "notes_on_the_results": {"notes": ["Electronic permittivity ε∞, with the ions held: 3.44 in the plane of a and b and 3.26 along c, with a mean of 3.38. Well below the gap and above the vibrations, the mean gives a refractive index of 1.838, and the birefringence is 0.049, with the lower index for a field along c.", "Born charges in e, as means over directions, with their range over an element's sites: Ba +2.76, Ti +3.88, Ge +3.16, O −2.15 to −1.43.", "The static permittivity is too unsure to count as a result. It rests on a polar vibration so soft, at 30 cm⁻¹, that a small error in the forces would change it by more than a fifth. As calculated, the static permittivity would be 37.6 in the plane of a and b and 10.0 along c, with a mean of 28.4. The polar vibrations' mean frequency, weighted by what each adds and taken over inverse squares, is only roughly 36 cm⁻¹.", "Optical vibrations at Γ, without the longitudinal shift, run from 17 to 877 cm⁻¹, and number 75. The lowest one's kinetic energy is 100% Ba, and the highest one's 76% O and 23% Ti. With the field that a long polar wave brings, the highest frequency in any direction is 908 cm⁻¹."], "on_the_method": {"caveats": ["The static permittivity is too unsure to count as a result. It rests on a polar vibration so soft, at 30 cm⁻¹, that a small error in the forces would change it by more than a fifth."]}}, "run_times": {"this_calculation": ["Our DFT code, RPBE DFPT Γ-point phonons, permittivity and Born charges with their ground state (26 atoms, 24 k-points, further k-points of its own for the field's response): 77 s on 16 vCPUs (Intel Xeon)."]}}